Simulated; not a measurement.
{"formula": "Bi2CdS4", "space_group": "C2/m", "property": "an insulator's quasiparticle gap, as photoemission measures it", "method": {"name": "G₀W₀, starting from the crystal as relaxed in r²SCAN+rVV10", "program": "dft", "settings": {"start": "PBE"}, "as_run": ["G₀W₀ from PBE, by the DFT code, on the structure that r²SCAN+rVV10 relaxed in the DFT code, with the screening's full dependence on frequency and without spin–orbit coupling or phonons."], "by_quantity": ["band gap, least direct gap: G₀W₀ from PBE"], "in_general": "One step of many-body perturbation theory corrects a starting functional's band edges for screened exchange and correlation. Excitons, phonons and spin–orbit coupling, which usually lower absorption edges, are left out. Started from r²SCAN it averaged 0.1 eV above 24 simple solids' measured gaps, and started from HSE06 0.3, scattering by 0.2. From r²SCAN, shallow filled d levels left gaps too narrow, by 1.4 eV in CuCl and 0.5 in ZnO, probably partly because our basis is incomplete. The DFT code calculates the quasiparticle levels. Our own scripts extrapolate them in plane waves and k-points, interpolate the corrections onto the crystal's denser bands, and for heavy atoms may estimate spin–orbit coupling from its effect in r²SCAN.", "caveats": ["One step of GW depends on its start. From PBE it usually leaves gaps too narrow, most with shallow filled d levels, or where it more than doubles PBE's gap."]}, "notes": ["G₀W₀ from PBE, by the DFT code, on the structure that r²SCAN+rVV10 relaxed in the DFT code, with the screening's full dependence on frequency and without spin–orbit coupling or phonons."], "caution": "Some of these results are doubtful; see the notes after them.", "structure": {"cell": {"a": 13.032, "b": 3.976, "c": 14.695, "beta": 116.31}, "sites": [["Bi", "4i", 0.2157, 0, 0.3683], ["Bi", "4i", 0.3485, 0, 0.1414], ["Cd", "2a", 0, 0, 0], ["Cd", "2c", 0, 0, 0.5], ["S", "4i", 0.0054, 0, 0.1762], ["S", "4i", 0.1761, 0, 0.6828], ["S", "4i", 0.3348, 0, 0.9573], ["S", "4i", 0.3933, 0, 0.5565]], "relaxed_in": "r²SCAN+rVV10", "starting_structure": "a calculated one from the Open Quantum Materials Database"}, "values": {"band_gap_by_G₀W₀_from_PBE_in_eV": 1.86, "least_direct_gap_by_G₀W₀_from_PBE_in_eV": 2.03, "excess_of_the_least_direct_gap_over_the_band_gap_by_G₀W₀_from_PBE_in_eV": 0.17}, "notes_on_the_results": {"notes": ["Band gap by G₀W₀: 1.86 eV, indirect, from a point near k = (0.01, 0.19, 0.01) to a point near k = (0.67, 0, 0). The least direct gap is 2.03 eV, at a point near k = (0.72, 0, −0.06). Here k is in the reciprocal axes of the conventional cell.", "In PBE, G₀W₀'s two edge states lie 1.36 eV apart. With bare exact exchange in place of PBE's exchange and correlation they would lie 6.6 eV apart, so screening takes back 4.7 eV. The quasiparticles' weights Z are 0.74 at the top and 0.78 at the bottom.", "Convergence: 24 k-points, with the screening and the empty bands cut off at 100 eV, give an unconverged 1.75 eV. Extrapolating the mesh, from 5 and 24 points, changes that by 0.00 eV. Extrapolating the basis, by runs with harder PAW files and cutoffs of up to 260 eV on a coarser mesh, and by a remainder that is fitted to higher cutoffs in small cells, changes it by +0.12 eV. An edge lies between the mesh's points, where the correction is interpolated. The numerical error is about ±0.06 eV, mostly from the basis.", "Spin–orbit coupling narrows r²SCAN's gap by 0.46 eV."], "on_the_method": {"caveats": ["An edge lies between the mesh's points, where the correction is interpolated. The numerical error is about ±0.06 eV, mostly from the basis."], "uncertainty_of_the_calculation": {"band gap": "0.06 eV"}}}, "run_times": {"this_calculation": ["G₀W₀@PBE quasiparticle energies with their ground state, 3 runs (14 atoms): from 1.9 min (4 k-points, 849 bands, 100 eV screening cutoff) to 3.0 min (4 k-points, 924 bands, 105 eV screening cutoff) on 4 vCPUs (AMD EPYC), summing to 7.0 min.", "G₀W₀@PBE quasiparticle energies with their ground state, 2 runs (14 atoms): 5.6 min (4 k-points, 1,733 bands, 165 eV screening cutoff) and 8.6 min (24 k-points, 849 bands, 100 eV screening cutoff) on 16 vCPUs.", "G₀W₀@PBE quasiparticle energies with their ground state (14 atoms, 4 k-points, 3,339 bands, 260 eV screening cutoff): 9.1 min on 60 vCPUs (AMD EPYC).", "r²SCAN+rVV10 single point with band energies (14 atoms, 36 k-points, bands at 6 k-points): 6 s on 4 vCPUs (AMD EPYC).", "r²SCAN single point (14 atoms, 36 k-points): 8 s on 4 vCPUs (AMD EPYC).", "r²SCAN single point (14 atoms, 144 k-points): 6 s on 16 vCPUs (AMD EPYC).", "r²SCAN single point with band energies, 2 runs (14 atoms, 36 k-points): 6 s (bands at 49 k-points) and 9 s (bands at 100 k-points) on 16 vCPUs (AMD EPYC).", "r²SCAN single point with band energies, 2 runs (14 atoms, 36 k-points): 7 s (bands at 4 k-points) and 10 s (bands at 30 k-points) on 4 vCPUs (AMD EPYC).", "r²SCAN+SOC single point with band energies (14 atoms, 36 k-points, with a search for the band edges over many further k-points): 13 s on 16 vCPUs (AMD EPYC).", "Together these used 14 vCPU-hours."]}}